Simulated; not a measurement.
{"formula": "RbTl3Ce2S6", "space_group": "C2/m", "property": "spin–orbit splittings at the band edges", "method": {"name": "r²SCAN with spin–orbit coupling", "program": "dft", "known_error": "In our tests on 11 semiconductors with no atom heavier than tellurium, r²SCAN's split-off energies were typically 5% under the measured ones (in Carrier and Wei, arXiv:cond-mat/0403409), while its gaps are usually too narrow, and its spin splittings have had only one test against measurement (Sakano et al., arXiv:1205.3005)."}, "notes": ["The bands, and so the gap, were made self-consistent with spin–orbit coupling, with no atom moved.", "The crystal has an inversion, which with time reversal keeps every level twofold, so no band's spins are split.", "Coordinates of k are in the reciprocal axes of the conventional cell.", "The remaining notes are on the crystal's structure and ground state.", "r²SCAN leaves the 4f electron of trivalent Ce at the Fermi level, which can make an insulator a metal. A partly filled 4f shell has several states in r²SCAN, and a calculation can end in one that is up to 0.1 eV per atom above the lowest.", "With spin–orbit coupling a gap in r²SCAN+rVV10 is usually too narrow, so it needn't be nearer the real one than the gap without."], "caution": "The crystal's structure or ground state is in some doubt; see the notes after the results.", "structure": {"cell": {"a": 19.111, "b": 4.176, "c": 8.757, "beta": 102.35}, "sites": [["Rb", "2a", 0, 0, 0], ["Tl", "2c", 0, 0, 0.5], ["Tl", "4i", 0.3422, 0, 0.172], ["Ce", "4i", 0.3269, 0, 0.6675], ["S", "4i", 0.1781, 0, 0.5543], ["S", "4i", 0.1845, 0, 0.1318], ["S", "4i", 0.4622, 0, 0.7195]], "relaxed_in": "r²SCAN+rVV10", "starting_structure": "a calculated one from the Alexandria database"}, "values": {"r²SCAN_gap_without_the_coupling_eV": 0.49, "r²SCAN_gap_with_the_coupling_eV": 0.35, "valence_top_at": "zone-boundary point k = (0, 0, 0.5)", "conduction_bottom_at": "near k = (0.97, 0.47, 0)", "valence_spin_splitting_meV": 0, "valence_spin_splitting_coefficient_α_eV_Å": 0, "conduction_spin_splitting_meV": 0, "conduction_spin_splitting_coefficient_α_eV_Å": 0}, "ground_state": {"method": "r²SCAN+rVV10", "program": "dft", "energy_above_hull_meV_per_atom": 65, "magnetic_order": "none"}, "notes_on_the_results": {"notes": ["Without the coupling, neither edge is a threefold level that lies clear of the other bands, so no split-off energy is given.", "The remaining notes are on the crystal's structure and ground state.", "In r²SCAN+rVV10, a gap as narrow as this crystal's is often half the real one, or less.", "Its Ce comes out tetravalent, with no moment, which is doubtful in a compound without N, O, F or Cl: in our tests Ce was trivalent in all 30 such compounds that had a gap and a measured structure, though most of their formulas ask for that. So the real crystal, if it exists, may have moments on Ce, and then a narrower gap or none, whatever the method's usual error."]}, "run_times": {"this_property": ["r²SCAN single point, 2 runs (12 atoms): 15 s (36 k-points) and 34 s (135 k-points) on 4 vCPUs (Intel Xeon).", "r²SCAN single point with band energies, 2 runs (12 atoms, 80 k-points): 19 s (bands at 49 k-points) and 25 s (bands at 148 k-points) on 16 vCPUs (Intel Xeon).", "r²SCAN+SOC single point with band energies (12 atoms, 60 k-points, with a search for the band edges over many further k-points): 40 s on 16 vCPUs (Intel Xeon).", "Together these used 26 vCPU-minutes."]}}